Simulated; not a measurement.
{"formula": "Sr2MgGa3Sn4", "space_group": "P-4m2", "property": "optical response and colour of a metal", "method": {"name": "r²SCAN", "program": "dft", "known_error": "In our tests on 21 metals, its reflectance near 633 nm missed the measured one by 4 percentage points in the median, but by 19 to 28 in copper, TiN and AuAl₂, and in an earlier test by 38 in VN."}, "notes": ["The spectrum is that of independent particles, without local fields or spin–orbit coupling. The free electrons' damping isn't calculated, but taken as 0.1 eV. The transitions between bands are smeared by 0.1 eV, and their lifetimes, which would smooth peaks and dips, are left out.", "A reflectance is a flat surface's at normal incidence, and the colour is that of its mirror reflection in daylight. They and ε are means over polarisations. The film is free-standing and has that mean ε, and the sunlight is AM1.5G. The sphere is far smaller than the wavelength, and a value for a range is a mean over photon energy. The dip is the lowest clear local minimum from 390 to 750 nm, and its place is only rough.", "The lowest plasmon is taken as the first energy at which ε₁ rises through zero with an ε₂ under 2, or under 5 if that zero is sharp. The strongest peak of energy loss can lie far higher. Over 8 eV ε₁ often grazes zero, so the plasmon can be many eV wide, and another zero could have counted. Its energy hasn't been tested against measurement.", "The remaining notes are on the crystal's structure and ground state.", "r²SCAN puts grey tin, the reference for Sn, about 0.1 eV per atom too far below white tin, the metal (against the real difference in Mehl et al., arXiv:2010.07168). So a metal's formation energy can be about 0.1 eV too high for each Sn atom, as our fit to measured intermetallics also finds, with a wide scatter. That changes its energy above the hull only where elemental Sn is a competing phase."], "values": {"unscreened_plasma_energy_of_free_electrons_eV": 5.15, "least_unscreened_plasma_energy_over_polarisations_eV": 1.72, "polarisation_of_plasmon_and_onset": "across c", "lowest_plasmon_eV": 12.13, "interband_onset_eV": null, "reflectance_percent": {"450 nm": 61, "550 nm": 62, "633 nm": 57, "650 nm": 56}, "permittivity_at_633_nm": {"ε1": 7.8, "ε2": 27}, "dip_in_reflectance": {"wavelength_nm": 710, "reflectance_percent": 54}, "interband_ε2": {"0.5 eV": 42, "0.75 eV": 20, "1 eV": 18, "1.25 eV": 16, "1.5 eV": 18, "2 eV": 28, "3 eV": 17, "5 eV": 4.3}, "colour_CIELAB": {"L*": 82, "a*": -2, "b*": 0, "C*": 2}, "sunlight_absorbed_by_an_opaque_piece_percent": 39, "daylight_through_a_10_nm_film_percent": 15, "width_of_hyperbolic_range_eV": 0.39, "absorption_of_a_small_sphere_in_water_um2_per_um3": {"400 to 700 nm": 11, "700 to 1350 nm": 4.7}, "mean_interband_ε2_from_800_to_2500_nm": 20}, "structure": {"cell": {"a": 4.979, "c": 10.82}, "sites": [["Sr", "2g", 0, 0.5, 0.2537], ["Mg", "1a", 0, 0, 0], ["Ga", "1b", 0.5, 0.5, 0], ["Ga", "2g", 0, 0.5, 0.6201], ["Sn", "1c", 0.5, 0.5, 0.5], ["Sn", "1d", 0, 0, 0.5], ["Sn", "2g", 0, 0.5, 0.8672]], "relaxed_in": "r²SCAN", "starting_structure": "a calculated one from the Alexandria database"}, "ground_state": {"method": "r²SCAN", "program": "dft", "energy_above_hull_meV_per_atom": 95, "magnetic_order": "none"}, "notes_on_the_results": {"notes": ["The free electrons' plasma energy is 5.15 eV (6.2 across c and 1.7 along c). The plasmon is given for light polarised across c, where the crystal conducts best. That polarisation's ε₁ first rises through zero at 1.75 eV, but with an ε₂ of 21 that is too damped to count as a plasmon. The lowest zero that is sharp, or has little loss, is the plasmon at 12.13 eV.", "Up to 8 eV, the mean ε₂ of the transitions between bands has a local peak of 30 at 2.1 eV. For light polarised across c, the ε₂ of the transitions between bands is already over 1 at 0.3 eV, the lowest energy that is looked at, so no onset is given. A clear window, in which it stays under 1 just above the plasmon, is looked for only where the plasmon lies under 5 eV.", "At 633 nm, by axis, ε is −0.19 + 25i across c and 24 + 31i along c.", "The absorption of a small sphere of it in water has no strong, clear peak between 0.5 and 5 eV, but rises to 96 μm² per μm³ by 5 eV. The sphere's plasmon needs ε₁ near −3.5 and a small ε₂.", "From 0.72 eV to 1.11 eV the crystal is hyperbolic: ε₁ is negative for one polarisation and positive for another, and in both larger in size than ε₂. The loss matters least at 0.81 eV, where ε is −46 + 31i across c and 17 + 11i along c. Its lower end is set by the positive ε₁, and just beyond it ε is 14 + 14i along c. Its upper end is set by the negative ε₁, and just beyond it ε is −20 + 20i across c."]}, "run_times": {"this_property": ["r²SCAN single point with independent-particle optics (10 atoms, 216 k-points, 149 bands, k·p interpolation between the k-points): 5.7 min on 4 vCPUs (Intel Xeon)."]}}